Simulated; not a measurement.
{"formula": "AgTa3O8", "space_group": "Ibam", "property": "spin–orbit splittings at the band edges", "method": {"name": "r²SCAN with spin–orbit coupling", "program": "dft", "known_error": "In our tests on 11 semiconductors with no atom heavier than tellurium, r²SCAN's split-off energies were typically 5% under the measured ones (in Carrier and Wei, arXiv:cond-mat/0403409), while its gaps are usually too narrow, and its spin splittings have had only one test against measurement (Sakano et al., arXiv:1205.3005)."}, "notes": ["The bands, and so the gap, were made self-consistent with spin–orbit coupling, with no atom moved.", "The crystal has an inversion, which with time reversal keeps every level twofold, so no band's spins are split.", "Coordinates of k are in the reciprocal axes of the conventional cell.", "The remaining notes are on the crystal's structure and ground state.", "r²SCAN puts Cu's and Ag's filled d levels too high, so such a compound's gap is typically 0.8 to 1.5 eV too narrow, and can close."], "structure": {"cell": {"a": 7.283, "b": 10.523, "c": 6.956}, "sites": [["Ag", "4a", 0, 0, 0.25], ["Ta", "4b", 0.5, 0, 0.25], ["Ta", "8j", 0.2412, 0.2672, 0], ["O", "8j", 0.0066, 0.8242, 0], ["O", "8j", 0.1199, 0.4342, 0], ["O", "16k", 0.1891, 0.3545, 0.2961]], "relaxed_in": "r²SCAN", "starting_structure": "a calculated one from the Materials Project"}, "values": {"r²SCAN_gap_without_the_coupling_eV": 2.5, "r²SCAN_gap_with_the_coupling_eV": 2.44, "valence_top_at": "zone-boundary point k = (0, 1, 0)", "conduction_bottom_at": "zone-boundary point k = (0, 1, 0)", "valence_spin_splitting_meV": 0, "valence_spin_splitting_coefficient_α_eV_Å": 0, "conduction_spin_splitting_meV": 0, "conduction_spin_splitting_coefficient_α_eV_Å": 0}, "ground_state": {"method": "r²SCAN", "program": "dft", "energy_above_hull_meV_per_atom": 10, "magnetic_order": "none"}, "notes_on_the_results": {"notes": ["Without the coupling, neither edge is a threefold level that lies clear of the other bands, so no split-off energy is given."]}, "run_times": {"this_property": ["r²SCAN+SOC single point with band energies (24 atoms, 48 k-points, with a search for the band edges over many further k-points): 22 s on 16 vCPUs (AMD EPYC)."]}}